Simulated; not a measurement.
{"material": "amorphous C₅₁H₂₈Si₂₁ at 2.037 g/cm³", "family": "covalent amorphous films", "design": {"base": "C", "second": "H", "second_percent": 28, "third": "Si", "third_percent": 21, "fourth": null, "fourth_percent": 0, "packing": 82}, "nominal_atomic_percent": {"C": 51.0, "H": 28.0, "Si": 21.0}, "method": "One cell of this glass, which learned potentials quenched from the melt and DFT then relaxed. One cell's values scatter about the glass's. Springs hindered gas molecules from forming while it was hot, and where there is Si they also hinder any O from bonding to C or H. The density is an input. So fast a quench leaves far more dangling bonds than a real film has, and the composition may really crystallise or unmix. VASP then calculated the cells in r²SCAN+rVV10 at one k-point, without spin. A cell counts as relaxed if no force is over 0.15 eV/Å. A learned potential proposes how the ions follow a strain or a field, and directions in which it slides are pinned. That can leave one cell's modulus a fifth too high. The moduli are Voigt's averages, an upper bound. Neighbours are counted within 0.4 Å of the sum of their covalent radii but not across four-membered rings, and their means are over the atoms other than hydrogen. The mean bond length averages each kind of bond's median, and leaves out bonds to hydrogen. The formation energy is from the elements' crystals and molecules, whose runs had their own cutoff and k-meshes, with no correction. The electrons' responses are plain r²SCAN's. The spectrum is of independent electrons on a finer mesh, with the empty bands raised by HSE06's shift. The index is at 633 nm, from ε∞ in a finite field, with that spectrum's dispersion. A defect's absorption can pull a cell's index below √ε∞.", "check_against_measurements": {"summary": "Against measurements on deposited films, at their measured densities, this method's mean error, and its root-mean-square error in a change, were: Young's modulus 15% high and 31% (9 cases, and 4 with no value); index 31% high and 76% (10 cases, and 7 with no value); dielectric constant κ 4% low and 23% (13 cases, and 1 with no value). Over amorphous materials of all sorts, they were 1% high and 2% for 50 bond lengths, and 1% high and 13% for 53 coordination numbers. The index did no better than predicting no change. No formation energy or thermal conductivity was compared.", "properties": {"Young's modulus": {"bar": "missed, with an error in a change of 31%, against a bar of 22% and 143% for predicting no change", "least_change_taken_as_resolved": "37%"}, "dielectric constant κ": {"bar": "missed, with an error in a change of 23%, against a bar of 15% and 40% for predicting no change", "least_change_taken_as_resolved": "27%"}, "mean bond length": {"bar": "missed, with an error in a change of 2.7% among films, against a bar of 2% and 22% for predicting no change", "least_change_taken_as_resolved": "4%"}, "mean coordination number": {"bar": "missed, with an error in a change of 13% (15% among films), against a bar of 10% and 69% for predicting no change", "least_change_taken_as_resolved": "17%"}}, "failed": {"refractive index": "an error in a change of 76%, against a bar of 3.5% and 18% for predicting no change"}}, "caution": "Some of these results are doubtful; see the notes after them.", "atoms_in_the_cell": {"C": 63, "H": 34, "Si": 26}, "density_g_per_cm3": 2.037, "youngs_modulus_gpa": 138.375, "mean_coordination": 3.663, "mean_bond_length_angstrom": 1.767, "formation_energy_ev_per_atom": 0.186, "pressure_gpa": -0.234, "static_dielectric_constant": 10.613, "refractive_index": 2.776, "bulk_modulus_gpa": 82.19, "shear_modulus_gpa": 56.739, "electronic_dielectric_constant": 8.427, "hse06_gap_between_levels_at_gamma_ev": 0.888, "failures": [], "structure_from_the_learned_potential": {"cubic_cell_side_angstrom": 10.743, "positions_angstrom": {"C": [[6.34, 8.21, 2.796], [4.111, 8.215, 9.822], [6.193, 1.35, 3.595], [9.764, 2.659, 1.193], [1.92, 1.798, 1.513], [9.178, 7.194, 5.991], [1.121, 6.464, 6.063], [7.498, 1.657, 3.902], [4.49, 10.691, 5.794], [0.631, 1.855, 9.283], [0.306, 4.22, 6.832], [4.314, 7.466, 1.505], [8.577, 9.376, 3.244], [2.117, 6.229, 9.369], [5.109, 0.356, 8.779], [1.795, 2.203, 6.421], [2.865, 0.044, 10.604], [8.991, 3.202, 10.627], [7.533, 8.955, 2.437], [4.184, 6.33, 2.425], [5.083, 8.664, 2.069], [1.653, 3.685, 6.875], [2.999, 6.089, 10.616], [5.14, 6.17, 3.474], [5.018, 5.04, 4.339], [3.808, 4.34, 4.282], [8.215, 7.626, 5.087], [8.714, 3.583, 6.28], [5.878, 2.772, 10.412], [7.245, 6.684, 4.617], [9.621, 10.452, 2.833], [3.764, 7.355, 0.261], [5.93, 3.133, 5.898], [8.438, 4.895, 5.948], [6.262, 7.057, 3.631], [5.531, 3.436, 7.376], [6.087, 4.524, 5.143], [3.22, 10.449, 4.947], [2.313, 5.426, 1.051], [1.074, 4.87, 0.958], [9.429, 5.878, 6.25], [9.939, 3.242, 7.036], [8.613, 8.969, 4.626], [5.505, 9.561, 5.627], [7.885, 0.901, 7.164], [0.018, 7.872, 1.849], [8.242, 1.185, 8.822], [9.366, 9.798, 5.418], [7.23, 5.346, 5.235], [8.089, 9.046, 9.965], [7.244, 8.94, 8.681], [7.551, 0.816, 1.024], [10.687, 10.521, 10.625], [0.046, 5.508, 6.497], [7.947, 5.237, 0.929], [8.539, 4.622, 10.643], [3.158, 5.37, 2.234], [2.959, 4.353, 3.2], [4.985, 2.26, 0.868], [3.351, 2.792, 9.372], [0.984, 7.239, 9.51], [2.129, 10.193, 7.738], [5.435, 9.844, 1.102]], "H": [[0.932, 6.768, 5.03], [2.118, 6.041, 6.093], [9.864, 4.865, 3.025], [2.637, 8.236, 3.491], [10.733, 7.708, 2.928], [1.699, 5.253, 9.121], [6.328, 4.059, 7.803], [7.743, 4.717, 1.858], [9.877, 7.389, 1.433], [7.625, 6.27, 0.874], [6.386, 9.643, 6.266], [5.917, 9.56, 4.615], [0.619, 4.915, 10.715], [0.164, 6.852, 10.112], [6.335, 8.357, 8.797], [2.746, 6.488, 8.516], [8.582, 8.095, 10.198], [2.47, 4.357, 6.655], [1.156, 7.389, 6.647], [0.895, 7.364, 1.465], [4.871, 3.078, 1.588], [7.82, 8.442, 7.894], [5.958, 3.861, 10.444], [8.665, 5.176, 9.713], [1.331, 8.146, 10.005], [4.914, 7.699, 9.286], [3.815, 5.39, 10.344], [4.663, 4.109, 7.355], [0.576, 7.527, 8.544], [3.601, 3.702, 5.121], [9.932, 7.907, 6.277], [5.056, 8.58, 5.808], [3.426, 3.864, 9.575], [3.287, 8.24, 9.114]], "Si": [[7.592, 2.255, 5.782], [9.703, 2.508, 8.879], [3.263, 1.848, 0.246], [2.228, 10.636, 1.668], [9.471, 10.564, 7.044], [10.706, 3.978, 2.187], [5.85, 0.872, 1.792], [3.448, 9.459, 3.26], [9.35, 10.305, 9.39], [2.651, 1.604, 4.815], [1.425, 0.014, 9.4], [6.785, 10.687, 8.2], [0.389, 1.635, 0.407], [8.717, 1.334, 2.331], [7.555, 2.019, 10.407], [4.441, 9.983, 10.283], [3.818, 10.707, 7.521], [1.769, 2.877, 3.041], [10.516, 0.1, 4.498], [1.964, 2.517, 8.263], [7.283, 9.749, 0.792], [0.101, 9.702, 1.556], [1.684, 9.974, 5.94], [5.024, 2.299, 8.833], [4.948, 1.742, 4.98], [0.025, 1.61, 6.276]]}}, "structure_relaxed_by_dft": {"cubic_cell_side_angstrom": 10.743, "positions_angstrom": {"C": [[6.334, 8.189, 2.757], [4.108, 8.223, 9.804], [6.227, 1.331, 3.615], [9.803, 2.637, 1.189], [1.946, 1.788, 1.505], [9.27, 7.171, 5.889], [1.209, 6.417, 6.043], [7.541, 1.663, 3.91], [4.381, 0.058, 5.883], [0.707, 1.818, 9.234], [0.368, 4.204, 6.883], [4.276, 7.501, 1.505], [8.546, 9.362, 3.216], [2.081, 6.233, 9.365], [5.069, 0.403, 8.802], [1.739, 2.222, 6.261], [2.841, 0.036, 10.578], [9.064, 3.194, 10.616], [7.524, 8.939, 2.397], [4.157, 6.354, 2.429], [5.058, 8.68, 2.058], [1.715, 3.636, 6.918], [2.969, 6.113, 10.612], [5.121, 6.183, 3.47], [5.012, 5.055, 4.343], [3.815, 4.336, 4.271], [8.244, 7.591, 5.022], [8.738, 3.594, 6.325], [5.926, 2.821, 10.468], [7.276, 6.664, 4.562], [9.628, 10.412, 2.826], [3.735, 7.383, 0.253], [5.931, 3.147, 5.903], [8.482, 4.887, 5.923], [6.266, 7.053, 3.595], [5.562, 3.453, 7.392], [6.099, 4.533, 5.144], [3.168, 10.494, 4.937], [2.302, 5.424, 1.038], [1.065, 4.866, 0.955], [9.51, 5.863, 6.183], [9.978, 3.249, 7.048], [8.544, 8.97, 4.608], [5.308, 9.586, 5.884], [7.828, 0.925, 7.228], [0.065, 7.853, 1.885], [8.273, 1.26, 8.789], [9.215, 9.822, 5.433], [7.264, 5.324, 5.196], [8.056, 9.066, 9.918], [7.215, 8.919, 8.622], [7.573, 0.818, 1.005], [10.669, 10.51, 10.618], [0.121, 5.474, 6.464], [8.043, 5.268, 0.899], [8.625, 4.622, 10.623], [3.15, 5.376, 2.228], [2.963, 4.355, 3.186], [5.013, 2.279, 0.898], [3.385, 2.875, 9.441], [0.922, 7.216, 9.506], [2.029, 10.022, 7.717], [5.417, 9.866, 1.097]], "H": [[1.008, 6.793, 5.034], [2.196, 5.958, 6.028], [9.862, 4.857, 3.02], [2.642, 8.258, 3.509], [0.004, 7.728, 2.974], [1.694, 5.239, 9.118], [6.394, 4.047, 7.816], [7.854, 4.791, 1.858], [9.958, 7.318, 1.453], [7.723, 6.302, 0.81], [6.313, 9.736, 6.334], [5.599, 9.337, 4.851], [0.578, 4.942, 10.726], [0.123, 6.823, 10.136], [6.342, 8.279, 8.738], [2.702, 6.509, 8.509], [8.575, 8.127, 10.162], [2.516, 4.308, 6.626], [1.282, 7.301, 6.685], [0.981, 7.371, 1.552], [4.848, 3.088, 1.626], [7.825, 8.455, 7.834], [6.01, 3.913, 10.507], [8.747, 5.169, 9.682], [1.262, 8.144, 9.974], [4.895, 7.671, 9.278], [3.811, 5.441, 10.332], [4.711, 4.154, 7.391], [0.492, 7.473, 8.535], [3.635, 3.653, 5.079], [10.032, 7.896, 6.131], [4.861, 8.688, 6.335], [3.427, 3.942, 9.67], [3.283, 8.276, 9.088]], "Si": [[7.594, 2.247, 5.824], [9.778, 2.492, 8.855], [3.285, 1.854, 0.245], [2.235, 10.626, 1.632], [9.412, 10.589, 7.041], [10.71, 3.962, 2.192], [5.883, 0.878, 1.794], [3.462, 9.482, 3.269], [9.296, 10.372, 9.394], [2.643, 1.606, 4.747], [1.398, 10.715, 9.353], [6.634, 10.614, 8.074], [0.431, 1.618, 0.366], [8.749, 1.309, 2.324], [7.587, 2.037, 10.388], [4.438, 10.004, 10.255], [3.537, 0.315, 7.587], [1.777, 2.87, 3.018], [10.469, 0.029, 4.515], [2.133, 2.394, 8.229], [7.258, 9.754, 0.754], [0.092, 9.681, 1.545], [1.645, 9.831, 5.94], [5.056, 2.348, 8.89], [4.964, 1.717, 5.0], [0.02, 1.626, 6.223]]}}, "notes_on_the_results": {"known_limit": "A later test found that the cells of amorphous C₅₁H₂₈Si₂₁ at 2.037 g/cm³ (a packing of 82) have partly unmixed. On average, Si is 40% of the atoms in a cell's richer half and 6% in the other, where a random mix would give about 27% and 15%. The means over the cells may therefore depend on their size, and needn't be a uniform film's. "}, "run_times": ["melt and quenches on learned NEPs in LAMMPS, and an anneal on PET-MAD-S 1.6, 6 runs (121 to 126 atoms): 4,216 to 7,573 s each on 4 vCPUs (AMD EPYC, Intel Xeon).", "r²SCAN+rVV10 relaxation in VASP, 5 runs (121 to 126 atoms): 393 to 686 s each on 16 vCPUs (AMD EPYC, Intel Xeon).", "r²SCAN response to a field in VASP, 3 runs (122 to 126 atoms): 1,165 to 1,721 s each on 16 vCPUs (AMD EPYC, Intel Xeon).", "r²SCAN response to a field in VASP (again, by damped steps, as the Born charges had missed their sum rule) (123 atoms): 6,641 s on 16 vCPUs (Intel Xeon).", "r²SCAN+rVV10 force constants in VASP, 3 runs (122 to 126 atoms): 359 to 765 s each on 16 vCPUs (AMD EPYC, Intel Xeon).", "r²SCAN+rVV10 elastic constants in VASP, 5 runs (121 to 126 atoms): 702 to 1,385 s each on 16 vCPUs (AMD EPYC, Intel Xeon).", "HSE06 levels in VASP, 4 runs (122 to 126 atoms): 76 to 918 s each on 16 vCPUs (AMD EPYC, Intel Xeon).", "r²SCAN optical spectrum in VASP, 4 runs (122 to 126 atoms): 368 to 1,039 s each on 16 vCPUs (AMD EPYC, Intel Xeon).", "r²SCAN response to a field in VASP, with no result: 100 s on 16 vCPUs (AMD EPYC)."]}